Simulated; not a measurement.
{"step": "AlCl3I* → AlCl2I* + Cl*", "face": "θ-CuAl₂(001)", "about": "Part of a network of reactions for the thermal atomic layer deposition of CuAl2 on itself. The slab was cut from the crystal at rev-vdW-DF2's lattice (a = 6.044, c = 4.870 Å), and is 7.1 Å thick, with its lowest 55% of atoms held and Al outermost. In rev-vdW-DF2 it had the lowest surface energy of 29 endings of 9 low-index faces that aren't polar, each in its smallest cell, at chemical potentials midway between those of the film's equilibria with its two neighbouring solids. In rev-vdW-DF2's tests of this slab with Cl, CO and an adatom, a finer k-mesh than the energies' moved an energy of adsorption by up to 0.07 eV (5.8%), a wider cell (where the site was the same) by 0.02 eV (1.8%), and more held layers by 0.10 eV (8.0%), where the percentages are of those energies' mean size. The film is taken to be this form of the crystal, though it may grow in another, or be amorphous.", "method": "Plane-wave PAW DFT in our DFT code. rev-vdW-DF2 made the structures and vibrations, from starts that learned potentials proposed, and r²SCAN+rVV10, optB88-vdW and RPBE are single points on those structures. optB88-vdW is close kin to rev-vdW-DF2, so their agreement shows little, and RPBE has no dispersion, so it binds large fragments too weakly. A star marks what is adsorbed. Each fragment is alone in its cell on a clean face, where a film that grows is crowded and rough. Energies are electronic, with no zero-point energy unless they say so. The slab is Al64Cu24, with its lowest 48 atoms held, in a cell of 1.46 nm² by 25 Å, with a dipole correction. Its k-mesh is 3×3 for structures and 3×3 for energies, which are extrapolated from a Gaussian smearing of 0.2 eV. Each energy had a search for lower electronic states. rev-vdW-DF2's also tested for a magnet, and the other methods have spin only where it found one. Wavenumbers are with the slab held still, so by the reduced mass the stretch of a bond to one of its atoms is too low, by up to about half where that atom is much the lighter. Reactants and products are each at their lowest found, and apart, from runs that aren't among those timed here. Atoms count as bonded within 1.22 times the sum of their covalent radii plus 0.1 Å, and hollows of different stacking aren't told apart.", "search": "The learned potential PET-MAD began 18 scans and 40 guesses with the bonds half made, and refined the lowest, which it also tried at 24 other places. Another learned potential climbed from 32 copies of the lowest tops. DFT tried 3 of the lowest paths, and a lower one may exist. Moves between sites and conformers are taken to be faster than the step. One calculator jumped between all these structures, which is the likely cause of any warning on its trajectory's energy.", "known_errors": ["Against 15 barriers of small molecules on Ru, Rh, Ir and NiAl, derived from measurements (three are those of functionals that match molecular beams, one of them RPBE), the mean absolute error was 0.41 eV (46% of the mean size) in rev-vdW-DF2, 0.50 (55%) in r²SCAN+rVV10, 0.35 (39%) in optB88-vdW and 0.16 (18%) in RPBE. On average rev-vdW-DF2 put the 7 from the gas 0.56 eV (77%) too low, the 5 splittings on the surface 0.29 eV (31%) too low and the 3 recombinations 0.28 eV (22%) too high. In rev-vdW-DF2, 29 differences between them of over 0.2 eV (0.87 on average) were 58% off, and 86% had the right sign. So rev-vdW-DF2 missed our pass mark (0.2 eV and 25%, with differences under 50% off and 85% right in sign). RPBE met it. Trends between faces are barely tested. No measured case had a halogen, a precursor or a large ligand, or was on Mo or a silicide.", "In all 26 whole reactions that were checked against tabulated enthalpies (of metal halides, carbonyls and RuO₄), all four methods put the way from the gaseous precursor to the film too far uphill, by a mean 1.6 to 1.9 eV a molecule (47% to 57% of the mean size). Their spread doesn't show this error, and how it's shared among the steps is unknown.", "A random 162 steps were searched again on PET-MAD alone, about three times as hard and from another seed. In rev-vdW-DF2 its top was over 0.1 eV lower (about 14% of a typical barrier) in 24, and that much higher in 11. Only 10 of the lower ones were converged saddles that lead to the products, and those were at most 0.5 eV lower.", "As a test of the program alone, VASP made r²SCAN+rVV10 single points on the same structures for 1099 steps of smaller fragments without spin. Its barriers differed from our DFT code's by a mean 0.004 eV (0.6% of their mean size), and by at most 0.03."], "outcome": "The top is a saddle that was converged on DFT's forces, with a negative curvature along its mode. DFT relaxations from its two sides gave the structures before and after it. Those could stop at 0.05 eV/Å, so either may be a shelf and no true minimum.", "top_above_the_reactants_eV": {"rev-vdW-DF2": 0.2, "r²SCAN+rVV10": 0.12, "optB88-vdW": 0.21, "RPBE": 0.17, "range": "0.09 eV, 51% of their mean size (0.09 eV without RPBE)"}, "reaction_energy_eV": {"rev-vdW-DF2": -0.13, "r²SCAN+rVV10": -0.03, "optB88-vdW": -0.19, "RPBE": -0.33, "range": "0.30 eV, 176% of their mean size (0.16 eV without RPBE)", "signs": "too near zero to tell"}, "rates": {"about": "By transition-state theory, at kT/h over the highest in free energy of the top and the two sides, with no tunnelling, diffusion or count of equivalent paths. Where two fragments meet, a constant is per site, and is to be multiplied by both coverages. The adsorbate's atoms vibrate harmonically on a rigid slab, with imaginary modes and those under 50 cm⁻¹ raised to that, which understates the entropy of what is loosely bound.", "°C": [200, 300, 400], "forward": {"rev-vdW-DF2_zero_point_change_to_the_top_eV": 0.0, "rev-vdW-DF2_prefactor_over_the_top_at_300_°C_per_s": "4.9e+12", "log10_rate_constant_per_s": {"rev-vdW-DF2": [10.6, 11.0, 11.3], "r²SCAN+rVV10": [11.4, 11.6, 11.8], "optB88-vdW": [10.5, 10.9, 11.2], "RPBE": [10.9, 11.2, 11.5], "range": [0.9, 0.7, 0.6], "range_without_RPBE": [0.9, 0.7, 0.6]}}, "backward": {"rev-vdW-DF2_zero_point_change_to_the_top_eV": 0.0, "rev-vdW-DF2_prefactor_over_the_top_at_300_°C_per_s": "1.5e+12", "log10_rate_constant_per_s": {"rev-vdW-DF2": [8.7, 9.3, 9.7], "r²SCAN+rVV10": [10.5, 10.8, 11.0], "optB88-vdW": [8.0, 8.7, 9.2], "RPBE": [6.8, 7.8, 8.4], "range": [3.7, 3.0, 2.6], "range_without_RPBE": [2.5, 2.1, 1.8]}}}, "in_rev-vdW-DF2": {"apart": {"AlCl3I*": "Al to 2 Al; Cl to 1 Al (×2); I to 1 Al", "AlCl2I*": "Al to 1 Al; Cl to 1 Al; I to 1 Al", "Cl*": "Cl to 1 Al"}, "along_the_path": {"before": {"eV_against_the_top_on_the_structures_mesh": -0.21, "parting_Al1–Cl2_Å": 2.53, "bonded": "Al to 2 Al; Cl to 1 Al (×2); I to 1 Al"}, "top": {"eV_against_the_top_on_the_structures_mesh": 0.0, "parting_Al1–Cl2_Å": 3.9, "bonded": "Al to 1 Al; Cl to 1 Al (×2); I to 1 Al"}, "after": {"eV_against_the_top_on_the_structures_mesh": -0.15, "parting_Al1–Cl2_Å": 4.71, "bonded": "Al to 1 Al; Cl to 2 Al; Cl to 1 Al; I to 1 Al"}}, "at_the_top": {"bonds_to_the_slab_Å": {"Al1–Al(s)": [2.59], "Cl2–Al(s)": [2.21], "Cl4–Al(s)": [2.41], "I5–Al(s)": [2.83]}, "own_bonds_Å": {"Al1–Cl3": 2.12, "Al1–Cl4": 2.3, "Al1–I5": 2.68}, "bader_charge_e": -1.86, "bader_charges_e": {"Al1": 1.35, "Cl2": -0.82, "Cl3": -0.81, "Cl4": -0.88, "I5": -0.7}, "work_function_eV": {"clean": 4.06, "with_it": 4.73}, "largest_move_of_a_slab_atom_Å": 0.26, "wavenumbers_cm-1": "44i 33 36 47 56 65 76 101 108 148 187 254 265 321 500", "structure_Å": "Al1 0.00 0.00 2.49; Cl2 -3.09 -2.35 2.11; Cl3 0.44 -1.26 4.14; Cl4 1.41 1.81 2.56; I5 -2.23 1.41 2.93; Al(s) 0.28 -0.74 0.02; Al(s) -2.67 -1.77 0.02; Al(s) 1.42 2.30 0.20; Al(s) -1.76 1.29 0.14"}}, "run_times": ["a search for a fragment's poses with the learned potential PET-MAD (93 atoms): 529 s on 16 vCPUs (AMD EPYC).", "a search for a step's saddles with the learned potential PET-MAD (93 atoms): 604 s on 16 vCPUs (AMD EPYC).", "rev-vdW-DF2 search for a saddle and its ends in our DFT code, with the learned potential PET-MAD choosing the steps, 2 runs (93 atoms): 791 to 1,112 s each on 16 vCPUs (AMD EPYC).", "rev-vdW-DF2 relaxation of a slab in our DFT code (88 atoms): 45 s on 16 vCPUs (AMD EPYC).", "rev-vdW-DF2 single point on a slab in our DFT code, with a search for lower electronic states, 3 runs (88 to 93 atoms): 29 to 320 s each on 16 vCPUs (AMD EPYC).", "r²SCAN+rVV10 single point on a slab in our DFT code, with a search for lower electronic states, 2 runs (88 to 93 atoms): 112 to 171 s each on 16 vCPUs (AMD EPYC).", "optB88-vdW single point on a slab in our DFT code, with a search for lower electronic states, 2 runs (88 to 93 atoms): 32 to 55 s each on 16 vCPUs (AMD EPYC).", "RPBE single point on a slab in our DFT code, with a search for lower electronic states, 2 runs (88 to 93 atoms): 34 to 59 s each on 16 vCPUs (AMD EPYC).", "searches for saddles and their ends with a learned potential, and not DFT (93 atoms): 15 s on one shared H100.", "rev-vdW-DF2 force constants of an adsorbate by finite differences in our DFT code (93 atoms): 876 s on 16 vCPUs (AMD EPYC)."]}